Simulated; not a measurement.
{"formula": "Li3Cu3Ta2S8", "space_group": "I222", "property": "refractive index and optical absorption", "method": {"name": "r²SCAN by independent particles, moved to HSE06's gap, without excitons, local fields, phonons or spin–orbit coupling", "program": "dft", "known_error": "In our tests on 54 crystals with direct gaps over 1.2 eV, it missed the refractive index measured below the gap by 3% on average, while Abbe numbers were about a quarter too high, and absorption near the edge was often only half the measured."}, "notes": ["The onsets share the error of HSE06's gap. In our tests on nine compounds of Cu with an early transition metal, HSE06 was usually too wide, by 0.3 eV on average, and in two such oxides of Ag it was within 0.25.", "Coordinates of k are in the reciprocal axes of the conventional cell.", "The remaining notes are on the crystal's structure and ground state.", "r²SCAN puts Cu's and Ag's filled d levels too high, so such a compound's gap is typically 0.6 to 1.1 eV too narrow, and can close."], "structure": {"cell": {"a": 5.611, "b": 5.789, "c": 21.663}, "sites": [["Li", "2a", 0, 0, 0], ["Li", "4i", 0, 0, 0.2411], ["Cu", "2d", 0, 0.5, 0], ["Cu", "4i", 0, 0, 0.3796], ["Ta", "4j", 0, 0.5, 0.1278], ["S", "8k", 0.2349, 0.2751, 0.935], ["S", "8k", 0.2438, 0.2238, 0.6843]], "relaxed_in": "r²SCAN", "starting_structure": "a calculated one from the Open Quantum Materials Database"}, "values": {"refractive_index_at_long_wavelengths": 2.26, "electronic_permittivity": 5.1, "refractive_index_at_589_nm": 2.39, "refractive_index_at_589_nm_by_polarisation": {"along a": 2.51, "along b": 2.24, "along c": 2.41}, "birefringence_at_long_wavelengths": 0.228, "birefringence_at_589_nm": 0.275, "abbe_number": 12, "onset_of_direct_absorption_at_1_per_μm_eV": 3.38, "onset_above_band_gap_eV": 0.22, "onset_of_direct_absorption_at_10_per_μm_eV": 3.65, "direct_absorption_at_589_nm_per_μm": 0, "efficiency_of_an_ideal_solar_cell_0.5_μm_thick_by_direct_absorption_percent": 2.0}, "ground_state": {"method": "r²SCAN", "program": "dft", "energy_above_hull_meV_per_atom": 35, "magnetic_order": "none"}, "notes_on_the_results": {"notes": ["Every transition is moved up by 0.82 eV, which makes the least direct gap 3.19 eV, as in HSE06. The band gap in HSE06 is 3.16 eV, and without phonons nothing is absorbed between the two.", "The transition across r²SCAN's least direct gap, at a point near k = (0.46, 0, 1), is forbidden or nearly so: its Kane energy 2|p|²/m is under 0.01 eV. The first transition at that point whose mean Kane energy is 1 eV or more lies 1.68 eV higher.", "The polarisations' onsets lie close together: their spread, from where one reaches 1 per μm to where all do, is 0.02 eV.", "Up to 10 eV, the mean ε₂, smoothed by 0.1 eV, has peaks of 7.3 at 4.8 eV, 4.9 at 6.1 eV, 5.5 at 7.4 eV and 4.6 at 8.7 eV.", "Sunlight (AM1.5G) offers 1.2 mA/cm² above the band gap of 3.16 eV, of which a film 500 nm thick on a mirror, with no reflection at its front, absorbs 0.8. With only the radiative loss of a perfect absorber with that gap, a film's efficiency would be 2.0%.", "The remaining notes are on the crystal's structure and ground state.", "The crystal's relaxation began in space group C2 with 16 atoms in the primitive cell, and ended within 0.03 Å of the higher symmetry of space group I222."]}, "run_times": {"this_property": ["HSE06 single point with band energies (16 atoms, 30 k-points, bands at 6 k-points): 42 s on 16 vCPUs (Intel Xeon).", "r²SCAN single point with independent-particle optics (16 atoms, 48 k-points, 24-point k-mesh for the optics, 147 bands, k·p interpolation between the k-points): 38 s on 4 vCPUs (AMD EPYC).", "r²SCAN single point with independent-particle optics (16 atoms, 48 k-points, 1 k-point for the optics, 37 empty bands): 23 s on 4 vCPUs (AMD EPYC).", "Together these used 15 vCPU-minutes."]}}